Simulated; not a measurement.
{"property": "binding energies and charge levels of a defect pair", "host": "fluorite CaF₂", "formula": "CaF2", "space_group": "Fm-3m", "defect": "La on a site of Ca next to Y on a site of Ca", "symbol": "La_Ca–Y_Ca", "method": "The defects' values and the gaps are calculated by DFT, and not measured. The main ones are the hybrid HSE06's, with PBE0's and r²SCAN's beside them where those were obtained. The program is the DFT code, a plane-wave PAW code, at 420 eV, with one mean-value k-point in each supercell. In every functional the cell is held at r²SCAN's lattice, and the host's sites and the distances between them are r²SCAN's. At each charge r²SCAN relaxed many starts in the small cell (sites, bonds made or broken, spins and random moves), and the best of those in the main cell. HSE06 then relaxed the best few at the charges that might be stable, with further starts where a carrier might settle on one atom. PBE0, whose gap is wider, relaxed HSE06's lowest states again. Charged cells have Kumagai and Oba's correction (Phys. Rev. B 89, 195205), by our own code, with the static permittivity. Band edges are the perfect crystal's in the same functional, a hybrid's from a coarse mesh plus r²SCAN's change to a fine one, and they aren't shifted to the measured gap. As a check of the size, r²SCAN's lowest structures were relaxed again in the large cell. There is no spin–orbit coupling, dispersion term or vibrational energy. Each run's spin is collinear and fixed. Open shells with no net spin were tried only on dangling bonds in a covalent crystal, or where some moments had turned over by themselves. Holes on separate anions were mostly tried only with parallel spins, so their net spin is undecided.", "known_error": "Against 60 measured levels of pairs, most of them in Si and none a deep one in an oxide, this method's HSE06 missed by 0.09 eV on average and by at most 0.42, so close levels or spins may be in the wrong order, and 14 of the 60 came out metastable or at or beyond a band's edge. Against 18 measured binding energies HSE06 missed by 0.21 eV on average and by at most 0.74, nearly always binding too strongly. Other functionals' values weren't checked against measurements. Levels in wide-gap oxides and nitrides are probably less sure, since they move with the share of exact exchange. The large cell moved about 95% of r²SCAN's levels and bindings by 0.09 eV or less, though it tends to move a layered host's further. Searching 61 defects again, with three times the random moves, found a lower state in HSE06 for 5 of them, by 0.2 to 0.5 eV, and at 7 of 183 stable charges.", "definitions": "The two parts are nearest neighbours of their kinds of site, and an interstitial lies beside its partner or on an atom beside it. A binding energy is the separate parts' energy less the pair's, so it's positive where they attract. At a fixed charge the parts share it in the cheapest way that their counted states allow, which may leave a hole (h⁺) or an electron (e⁻) to the crystal. At a given Fermi level each has its own stable charge, and electrons come and go at that level. A neutral defect is the lowest of its neutral state and its charged ones with their carriers given to the crystal, at the band's edge or self-trapped. Each charge has the lowest sites, shape and spin that were found for it, so a level may join states on unlike sites. Levels are thermodynamic. Stable charges, structures and unlabelled values are HSE06's. A level at or just beyond an edge is of a localised state, and may lie inside the real gap, above all where HSE06's is too narrow. Another functional's values are for the same charges, from its own valence band, and may lie outside its own gap. They're left out where no such state was obtained in it, or its lowest isn't counted. A state isn't counted if a carrier has over 30% of its weight spread on the far half of the atoms, so shallow, hydrogen-like levels are missing, and such a donor or acceptor shows as charged across the gap. Nor is one in which the host breaks down at an extreme charge, by joining its anions with more holes than the parts bring or by further atoms leaving their sites, though most that have a milder charge's shape do count, as do most pairs with v_O at +2. Such states weren't searched in full. A state's energy is its cell's less the perfect cell's, with its electrons exchanged at the valence band's top and no reservoir for its atoms. Its nearest atoms are in Å from its middle. An atom's moment is the spin in its share of the cell, which can be a neighbour's dangling bond's. A small v is a vacancy.", "notes_with_values_in_HSE06_unless_they_name_another_method": ["Some of these results are doubtful; see the notes after them."], "band_gap_eV": {"HSE06": 9.45, "PBE0": 10.22, "r2SCAN": 8.03}, "binding_energies": {"at_fixed_charge": [{"reaction": "La_Ca(+1) + Y_Ca(+1) → La_Ca–Y_Ca(+2)", "binding_eV": {"HSE06": -0.52, "PBE0": -0.53, "r2SCAN": -0.53, "r2SCAN_in_the_large_cell": -0.53}}, {"reaction": "La_Ca(0) + Y_Ca(+1) → La_Ca–Y_Ca(+1)", "binding_eV": {"HSE06": 0.14, "PBE0": 0.14, "r2SCAN": 0.17, "r2SCAN_in_the_large_cell": 0.17}}, {"reaction": "La_Ca(-1) + Y_Ca(+1) → La_Ca–Y_Ca(0)", "binding_eV": {"HSE06": 0.97, "PBE0": 0.97, "r2SCAN": 1.0, "r2SCAN_in_the_large_cell": 0.98}}, {"reaction": "La_Ca(0) + Y_Ca(-1) → La_Ca–Y_Ca(-1)", "binding_eV": {"HSE06": 1.23, "PBE0": 1.22, "r2SCAN": 1.24, "r2SCAN_in_the_large_cell": 1.25}}], "by_fermi_level_in_HSE06": [{"fermi_level": "the host's own trapped hole's", "reaction": "La_Ca(+1) + Y_Ca(+1) → La_Ca–Y_Ca(+2)", "binding_eV": {"HSE06": -0.52}}, {"fermi_level": "mid-gap", "reaction": "La_Ca(+1) + Y_Ca(+1) → La_Ca–Y_Ca(+2)", "binding_eV": {"HSE06": -0.52}}, {"fermi_level": "the conduction band's bottom", "reaction": "La_Ca(-2) + Y_Ca(-1) → La_Ca–Y_Ca(-1) + 2 e⁻", "binding_eV": {"HSE06": 0.45}}], "between_neutral_defects_in_HSE06": {"binding_eV": {"HSE06": 1.06}, "with_their_carriers_in_the_crystal": []}}, "stable_charges_in_HSE06": [2, 1, 0, -1], "charge_transition_levels": [{"transition": "(+2/+1)", "above_valence_band_eV": {"HSE06": 7.94, "PBE0": 8.35, "r2SCAN": 6.67, "r2SCAN_in_the_large_cell": 6.68}, "below_conduction_band_in_HSE06_eV": 1.51}, {"transition": "(+1/0)", "above_valence_band_eV": {"HSE06": 7.95, "PBE0": 8.34, "r2SCAN": 6.87, "r2SCAN_in_the_large_cell": 6.88}, "below_conduction_band_in_HSE06_eV": 1.5}, {"transition": "(0/-1)", "above_valence_band_eV": {"HSE06": 8.57, "PBE0": 8.98, "r2SCAN": 7.35, "r2SCAN_in_the_large_cell": 7.34}, "below_conduction_band_in_HSE06_eV": 0.88}], "levels_at_or_just_beyond_an_edge_in_HSE06": [{"transition": "(-1/-2)", "above_valence_band_eV": {"HSE06": 9.52, "PBE0": 9.93, "r2SCAN": 8.35, "r2SCAN_in_the_large_cell": 8.33}, "below_conduction_band_in_HSE06_eV": -0.07, "below_conduction_band_in_PBE0_eV": 0.28}], "parts_alone": {"La_Ca": {"stable_charges_in_HSE06": [1, 0, -1, -2], "charge_transition_levels": [{"transition": "(+1/0)", "above_valence_band_eV": {"HSE06": 8.61, "PBE0": 9.01, "r2SCAN": 7.37, "r2SCAN_in_the_large_cell": 7.38}, "below_conduction_band_in_HSE06_eV": 0.84}, {"transition": "(0/-1)", "above_valence_band_eV": {"HSE06": 8.78, "PBE0": 9.18, "r2SCAN": 7.7, "r2SCAN_in_the_large_cell": 7.68}, "below_conduction_band_in_HSE06_eV": 0.67}, {"transition": "(-1/-2)", "above_valence_band_eV": {"HSE06": 9.35, "r2SCAN": 8.13}, "below_conduction_band_in_HSE06_eV": 0.11}]}, "Y_Ca": {"stable_charges_in_HSE06": [1, -1], "charge_transition_levels": [{"transition": "(+1/-1)", "above_valence_band_eV": {"HSE06": 8.8, "PBE0": 9.2, "r2SCAN": 7.65, "r2SCAN_in_the_large_cell": 7.65}, "below_conduction_band_in_HSE06_eV": 0.65}], "levels_of_metastable_charges_between": [{"transition": "(+1/0)", "above_valence_band_eV": {"HSE06": 8.88, "PBE0": 9.28, "r2SCAN": 7.65, "r2SCAN_in_the_large_cell": 7.66}, "below_conduction_band_in_HSE06_eV": 0.57}, {"transition": "(0/-1)", "above_valence_band_eV": {"HSE06": 8.73, "PBE0": 9.12, "r2SCAN": 7.64, "r2SCAN_in_the_large_cell": 7.64}, "below_conduction_band_in_HSE06_eV": 0.72}]}}, "states": [{"method": "HSE06", "charge": 2, "stable_for_fermi_levels_eV": [0.0, 7.94], "net_spin_μB": 0, "structure": "One Y lies on an 8-fold site of Ca, with 8 F at 2.23 to 2.32 Å. One La lies on an 8-fold site of Ca, with 8 F at 2.36 to 2.43 Å. Those two atoms are 3.95 Å apart.", "energy_eV": {"HSE06": -6482.807}, "of_which_Kumagai_Oba_correction_eV": 1.315, "nearest_atoms": ["Y -1.40 1.39 0.00", "La 1.40 -1.39 0.00", "F -2.68 2.67 1.31", "F -2.67 2.67 -1.32", "F -0.05 2.65 -1.31", "F -2.65 0.04 1.31", "F -2.65 0.04 -1.32", "F -0.05 2.65 1.32", "F -0.04 0.05 -1.32", "F -0.05 0.05 1.32", "F 2.75 -2.75 -1.37", "F 2.75 -2.75 1.38", "F 0.00 -2.72 1.38", "F 2.73 0.01 -1.37", "F 0.00 -2.72 -1.38", "F 2.72 0.01 1.39"]}, {"method": "HSE06", "charge": 1, "stable_for_fermi_levels_eV": [7.94, 7.95], "net_spin_μB": 1, "structure": "One La lies on an 8-fold site of Ca, with 8 F at 2.40 to 2.45 Å. One Y lies on an 8-fold site of Ca, with 8 F at 2.28 to 2.35 Å. Those two atoms are 3.70 Å apart. Its largest moments, in μB, are 0.22 on La, 0.18 on Y, 0.10 on F and 0.10 on F.", "energy_eV": {"HSE06": -6474.864}, "of_which_Kumagai_Oba_correction_eV": 0.435, "nearest_atoms": ["La 1.31 -1.30 0.00", "Y -1.31 1.30 0.00", "F -0.10 2.67 -1.37", "F -0.10 2.67 1.38", "F -2.69 2.61 1.32", "F -0.21 -0.10 -1.49", "F -2.69 2.62 -1.32", "F -0.21 -0.09 1.49", "F -2.73 -0.02 -1.32", "F -2.73 -0.03 1.31", "F 2.76 -0.06 1.45", "F 2.76 -0.05 -1.45", "F 2.70 -2.76 -1.37", "F 2.70 -2.76 1.38", "F -0.06 -2.77 1.38", "F -0.06 -2.77 -1.39"], "next_state_found": {"method": "HSE06", "higher_by_eV": {"HSE06": 0.2}, "net_spin_μB": 1, "structure": "One Y lies on an 8-fold site of Ca, with 8 F at 2.23 to 2.30 Å. One La lies on an 8-fold site of Ca, with 8 F at 2.41 to 2.52 Å. Those two atoms are 3.97 Å apart. Its largest moments, in μB, are 0.33 on La."}}, {"method": "HSE06", "charge": 0, "stable_for_fermi_levels_eV": [7.95, 8.57], "net_spin_μB": 0, "structure": "One F lies between the sites, with 1 Y at 2.35 Å, 1 La at 2.42 Å, 7 F at 2.42 to 2.72 Å and 3 Ca at 2.57 to 2.85 Å. One La lies on an 8-fold site of Ca, with 8 F at 2.40 to 2.56 Å. One Y lies on an 8-fold site of Ca, with 8 F at 2.29 to 2.53 Å. A 4-fold site of F is empty, 2.07 Å from the F, 2.21 Å from the La and 2.18 Å from the Y.", "energy_eV": {"HSE06": -6466.91}, "of_which_Kumagai_Oba_correction_eV": 0, "nearest_atoms": ["F -0.83 0.88 0.29", "La -0.99 -1.54 0.34", "Y 1.51 0.98 0.32", "F 0.43 2.51 -1.00", "Ca -1.03 1.05 -2.26", "Ca 1.68 -1.64 -2.31", "F 0.41 2.43 1.80", "F 2.98 2.34 -0.91", "F 0.44 -0.34 1.96", "F 3.10 -0.25 -0.92", "F 2.98 -0.26 1.70", "F -2.56 -0.36 -1.05", "F 0.30 -3.15 -0.97", "F -2.48 -0.33 1.86", "F -2.42 -3.04 -0.98", "F 0.33 -3.03 1.78", "F 3.04 2.39 1.76", "F -2.42 -3.08 1.79", "F -2.45 2.46 -1.00", "F -2.43 2.45 1.82", "F 0.31 -0.31 -3.72", "Ca -1.06 3.72 0.41", "Ca -1.06 1.08 3.13", "Ca -3.74 1.08 0.40"], "next_state_found": {"method": "HSE06", "higher_by_eV": {"HSE06": 0.25}, "net_spin_μB": 2, "structure": "One Y lies on an 8-fold site of Ca, with 8 F at 2.36 to 2.48 Å. One La lies on an 8-fold site of Ca, with 8 F at 2.46 to 2.56 Å. Those two atoms are 3.35 Å apart. Its largest moments, in μB, are 0.52 on La, 0.51 on Y, 0.18 on F and 0.18 on F."}}, {"method": "HSE06", "charge": -1, "stable_for_fermi_levels_eV": [8.57, 9.45], "net_spin_μB": 1, "structure": "One F lies between the sites, with 1 La at 2.37 Å, 4 Ca at 2.43 to 2.88 Å and 7 F at 2.46 to 2.74 Å. One La lies on an 8-fold site of Ca, with 8 F at 2.37 to 2.66 Å. One Y lies on an 8-fold site of Ca, with 7 F at 2.33 to 2.59 Å. A 4-fold site of F is empty, 2.06 Å from the F, 2.11 Å from the La and 2.16 Å from the Y. Its largest moments, in μB, are 0.37 on La, 0.20 on Y and 0.11 on F.", "energy_eV": {"HSE06": -6458.342}, "of_which_Kumagai_Oba_correction_eV": 0.03, "nearest_atoms": ["F 1.50 -0.89 -0.89", "La -0.87 -0.94 -0.94", "Y -0.95 1.54 1.54", "Ca 1.65 1.53 -1.03", "Ca 1.65 -1.03 1.53", "F 0.29 0.38 3.13", "F 0.29 3.13 0.37", "F -2.61 0.37 0.37", "F -2.39 0.34 3.00", "F -2.39 3.00 0.34", "F 0.28 2.98 2.97", "F 3.21 0.36 0.36", "F 0.31 0.37 -2.69", "F 0.31 -2.69 0.37", "F -2.46 0.33 -2.43", "F -2.46 -2.43 0.33", "F 0.31 -2.52 -2.52", "F 3.12 -2.50 0.32", "F 3.12 0.32 -2.50", "F -2.43 3.04 3.04", "F -2.46 -2.45 -2.45", "F 3.08 -2.48 -2.48", "Ca 4.32 -1.06 -1.06", "Ca 1.71 -3.76 -1.07", "Ca 1.71 -1.07 -3.76"], "next_state_found": {"method": "HSE06", "higher_by_eV": {"HSE06": 0.07}, "net_spin_μB": 1, "structure": "One F lies between the sites, with 1 Y at 2.31 Å, 1 La at 2.39 Å, 7 F at 2.42 to 2.76 Å and 3 Ca at 2.50 to 2.90 Å. One La lies on an 8-fold site of Ca, with 8 F at 2.39 to 2.65 Å. One Y lies on an 8-fold site of Ca, with 8 F at 2.31 to 2.59 Å. A 4-fold site of F is empty, 2.03 Å from the F, 2.12 Å from the La and 2.14 Å from the Y. Its largest moments, in μB, are 0.43 on La."}}, {"method": "HSE06", "charge": -2, "stable_for_fermi_levels_eV": null, "net_spin_μB": 2, "structure": "One F lies between the sites, with 1 La at 2.40 Å, 4 Ca at 2.43 to 2.84 Å and 7 F at 2.48 to 2.73 Å. One La lies on an 8-fold site of Ca, with 8 F at 2.40 to 2.71 Å. One Y lies on an 8-fold site of Ca, with 7 F at 2.35 to 2.71 Å. A 4-fold site of F is empty, 2.10 Å from the F, 2.10 Å from the La and 2.07 Å from the Y. Its largest moments, in μB, are 0.51 on Y, 0.30 on La, 0.14 on Ca, 0.14 on Ca, 0.12 on F and 0.10 on F.", "energy_eV": {"HSE06": -6448.821}, "of_which_Kumagai_Oba_correction_eV": 0.493}], "search": {"charges_tried": [-4, -3, -2, -1, 0, 1, 2], "r2SCAN_relaxations_in_the_small_cell": 366, "r2SCAN_relaxations_in_the_main_cell": 51, "HSE06_relaxations": 23}, "host_crystal": {"lattice": "relaxed in r²SCAN", "primitive_cell_Å": ["2.7193 -2.7193 0.0000", "-2.7193 0.0000 -2.7193", "2.7193 2.7193 0.0000"], "atoms_Å": ["Ca 0.0000 0.0000 0.0000", "F 1.3596 -1.3596 -1.3596", "F 1.3596 1.3596 -1.3596"], "static_permittivity_in_r2SCAN_xx_yy_zz": [7.2, 7.2, 7.2], "supercells": {"small": {"atoms": 72, "nearest_image_Å": 10.2}, "main": {"atoms": 120, "nearest_image_Å": 12.8, "matrix": [[-4, -3, -1], [-2, 2, 1], [-2, -3, -4]], "k_point": [0.23, -0.23, 0.25]}, "large": {"atoms": 240, "nearest_image_Å": 16.3}}}, "notes_on_the_results": {"notes_with_values_in_HSE06_unless_they_name_another_method": ["La_Ca–Y_Ca(0) has more of the host's atoms off their sites than at +2, so its further carriers may be held by the rearranged host as much as by the defect.", "La_Ca–Y_Ca(-1) has more of the host's atoms off their sites than at +2, so its further carriers may be held by the rearranged host as much as by the defect.", "La_Ca–Y_Ca(-2) has another spin within 0.1 eV, so its spin is undecided.", "La_Ca–Y_Ca(-2) has more of the host's atoms off their sites than at +2, so its further carriers may be held by the rearranged host as much as by the defect.", "La_Ca(-1) has more of the host's atoms off their sites than at +1, so its further carriers may be held by the rearranged host as much as by the defect.", "La_Ca(-2) has more of the host's atoms off their sites than at +1, so its further carriers may be held by the rearranged host as much as by the defect.", "La_Ca(-2) has more electrons than such parts usually hold, near the conduction band, so some may be the host's own.", "La_Ca(-2) wasn't searched in full, and its shape wasn't carried to further charges or to pairs, so a pair's binding against it may be too weak.", "Y_Ca(-1) has more of the host's atoms off their sites than at +1, so its further carriers may be held by the rearranged host as much as by the defect.", "In HSE06 the host traps a hole by itself, 0.40 eV from the band's edge, so a further one that a defect holds no more than 0.05 eV deeper isn't counted."]}, "run_times": ["search of many r²SCAN relaxations, four at a time, in the small cell, 11 runs (72 atoms): 399 to 2,178 s each on 16 vCPUs (AMD EPYC).", "r²SCAN relaxation, in the main cell, 52 runs: 36 to 266 s each on 8 vCPUs (AMD EPYC, Intel Xeon).", "HSE06 band edges, in the primitive cell (3 atoms): 7 s on 32 vCPUs (AMD EPYC).", "r²SCAN band edges, in the primitive cell, 2 runs (3 atoms): 5 to 17 s each on 32 vCPUs (AMD EPYC).", "HSE06 relaxation, in the main cell, 24 runs: 5 to 21 s each on one H100.", "r²SCAN relaxation, in the large cell, 6 runs: 4 to 9 s each on one H100.", "PBE0 relaxation, in the main cell, 6 runs: 5 to 7 s each on one H100.", "PBE0 band edges, in the primitive cell (3 atoms): 6 s on 32 vCPUs (AMD EPYC)."]}